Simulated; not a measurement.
{"formula": "AgCd2AlSe4", "space_group": "I-42m", "property": "surface energy and band edges", "of": {"face": "(0 0 1)", "termination": "half a plane of Cd, with 2 Se at 1.54 Å beneath it as cut"}, "method": {"name": "r²SCAN+rVV10 on a slab, with HSE06 for the band edges that are marked so", "program": "dft", "known_error": "In our tests on ten faces, ionisation energies were on average 0.4 eV off in HSE06 and 0.8 in r²SCAN, and up to 1.1 and 1.7 too low (MgO), and seven faces' affinities 0.3 and 0.4 eV off on average, and up to 0.9 and 1.2; the surface energy is untested."}, "notes": ["The cut leaves half of one plane on each side, and a face that ends in a whole plane can have very different values.", "The cut breaks 10.9 Cd–Se (2.64 Å) bonds per nm², for the two new faces together.", "The slab is bare and stoichiometric. A learned potential (PET-OMat) chose its cut and starting positions, from which r²SCAN+rVV10 relaxed it, with its middle held. A reconstruction may have been missed.", "The remaining notes are on the crystal's structure and ground state.", "r²SCAN+rVV10 puts Cu's and Ag's filled d levels too high, so such a compound's gap is typically 0.6 to 1.1 eV too narrow, and can close."], "caution": "Some of these results are doubtful; see the notes after them.", "values": {"surface_energy_J_per_m2": 0.55, "ionisation_energy_eV": 5.69, "electron_affinity_eV": 4.4, "ionisation_energy_hse06_eV": 6.04, "electron_affinity_hse06_eV": 4.18, "gap_at_face_eV": 1.29, "tensile_surface_stress_averaged_over_directions_N_per_m": 0.2, "outer_atoms_move_out_from_slab_middle_A": {"Cd": -1.42}}, "structure": {"cell": {"a": 6.048, "c": 11.497}, "sites": [["Ag", "2a", 0, 0, 0], ["Cd", "4d", 0, 0.5, 0.25], ["Al", "2b", 0, 0, 0.5], ["Se", "8i", 0.2317, 0.2317, 0.3836]], "relaxed_in": "r²SCAN+rVV10", "starting_structure": "a calculated one, made by putting other elements into a structure from the Materials Project or the Crystallography Open Database and relaxing it with the learned potential PET-OMat", "slab": {"atoms": 32, "thickness_A": 23.0, "surface_cell": {"a": 6.05, "b": 6.05, "gamma": 90.0}}}, "ground_state": {"method": "r²SCAN+rVV10", "program": "dft", "energy_above_hull_meV_per_atom": 0, "magnetic_order": "none"}, "notes_on_the_results": {"notes": ["Relaxing moves Cd atoms by up to 1.4 Å, so the values are of a face that has rearranged, and may no longer end as it was cut."]}, "run_times": {"this_property": ["The learned potential PET-OMat, first guess at the structure, which DFT may not use (8 atoms): 9 s on 4 vCPUs (AMD EPYC).", "The learned potential PET-OMat, screening and relaxations of candidate slabs, 3 runs (at most 128 atoms): from 48 s (1 face) to 6.8 min (13 faces) on 16 vCPUs (AMD EPYC), summing to 8.6 min.", "r²SCAN+rVV10 single point, 5 runs (cell with vacuum): from 23 s (40 atoms, 9 k-points) to 77 s (64 atoms, 8 k-points) on 16 vCPUs (AMD EPYC), summing to 3.2 min.", "r²SCAN+rVV10 single point, 8 runs: from 9 s (8 atoms, 54 k-points) to 51 s (24 atoms, 16 k-points, cell with vacuum) on 4 vCPUs (AMD EPYC), summing to 3.9 min.", "r²SCAN+rVV10 relaxation in a fixed cell, 6 runs (cell with vacuum): from 18 s (32 atoms, 9 k-points, 3 steps) to 2.0 min (64 atoms, 6 k-points, 6 steps) on 16 vCPUs (AMD EPYC), summing to 5.0 min.", "r²SCAN+rVV10 single point with band energies, 3 runs (cell with vacuum): from 41 s (32 atoms, 16 k-points, bands at 16 k-points) to 2.5 min (64 atoms, 8 k-points, bands at 14 k-points) on 16 vCPUs (AMD EPYC), summing to 4.0 min.", "r²SCAN+rVV10 single point with band energies, 2 runs (8 atoms, bands at 1 k-point): 8 s (32 k-points) and 11 s (75 k-points) on 4 vCPUs (AMD EPYC).", "HSE06 single point with band energies (8 atoms, 75 k-points, bands at 2 k-points): 35 s on 16 vCPUs (AMD EPYC).", "HSE06 single point, 2 runs (24 atoms, 4 k-points, cell with vacuum): 4.0 to 5.0 min each on 16 vCPUs (AMD EPYC).", "HSE06 single point (48 atoms, 2 k-points, cell with vacuum): 11 min on 32 vCPUs (AMD EPYC).", "Together these used 14 vCPU-hours.", "These runs were for 3 cuts of its faces together."]}}